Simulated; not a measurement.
{"formula": "BeO", "space_group": "P6_3mc", "property": "large polarons", "method": {"name": "r²SCAN, by Fröhlich's model and Feynman's solution of it, from the band masses, the Born charges and the vibrations at Γ", "program": "dft", "known_error": "In our tests on six simple semiconductors and halides, the electrons' coupling lay within 20% of the value that follows from measurements in five (listed by Devreese, arXiv:cond-mat/0004497) and was half of it in CuCl (whose measured phonon we took from memory), and holes, edges of d or f bands and compounds of Pb, Bi or Po weren't tested."}, "notes": ["Masses are in electron masses, at the polar phonons' energy from each band edge, and α is the Fröhlich coupling. The model leaves out short-range forces, which can trap a carrier whatever its α.", "The remaining notes are on the crystal's structure and ground state.", "The gap in r²SCAN is typically 20 to 30% too narrow, by our tests."], "caution": "Some of these results are doubtful; see the notes after them.", "structure": {"cell": {"a": 2.69, "c": 4.37}, "sites": [["Be", "2b", "1/3", "2/3", 0], ["O", "2b", "1/3", "2/3", 0.3777]], "relaxed_in": "r²SCAN", "starting_structure": "a measured one from the Crystallography Open Database"}, "values": {"electron_frohlich_coupling": 1.51, "electron_polaron_binding_meV": 211, "electron_polaron_mass_m_e": 0.79, "hole_frohlich_coupling": 2.8, "hole_polaron_binding_meV": 400, "hole_polaron_mass_m_e": 4.0, "mean_longitudinal_polar_phonon_meV": 137}, "ground_state": {"method": "r²SCAN", "program": "dft", "energy_above_hull_meV_per_atom": 0, "magnetic_order": "none"}, "notes_on_the_results": {"notes": ["ε∞ is 2.95 and ε₀ is 6.95, and 1/ε∞ − 1/ε₀, as a mean over directions, is 0.195. The longitudinal polar modes that screen most lie at about 137 meV.", "Electrons, at Γ: the conductivity mass is 0.60, and α uses ⟨√m⟩² = 0.60. Summed over the polar modes, α is 1.51, and with a mean phonon of 137 meV the length √(ħ/2mω) is 6.8 Å. The polaron is bound by 211 meV, and its mass is 0.79.", "Holes, at Γ: the conductivity mass is 2.2, and α uses ⟨√m⟩² = 2.1, over 3 bands. Summed over the polar modes, α is 2.80, and with a mean phonon of 137 meV the length √(ħ/2mω) is 3.6 Å. The polaron is bound by 400 meV, and its mass is 4.0. The bands' mixing, which is left out, would make the polaron heavier. By direction and band, the masses run from about 0.49 to 3.3 or more, so one mass stands for them only roughly. So heavy a carrier, with so short a length, may really be a small polaron, which this model doesn't describe."]}, "run_times": {"this_property": ["r²SCAN DFPT Γ-point phonons, permittivity and Born charges with their ground state (4 atoms, 486 k-points): 10 s on 4 vCPUs (Intel Xeon).", "r²SCAN single point with band energies (4 atoms, 486 k-points, bands at 42 k-points): 1 s on 4 vCPUs (AMD EPYC).", "Together these used 44 vCPU-seconds."]}}